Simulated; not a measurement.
{"subject": "Segregation of Al in place of Sc to the Σ5 (310)[001] symmetric tilt boundary of Al3Sc (L12)", "series": ["Guests in place of Sc at the Σ5 (310)[001] symmetric tilt boundary of Al3Sc (L12), in which the guest changes", "Al in place of Sc at the grain boundaries of Al3Sc (L12), in which the boundary changes"], "method": "Plane-wave PAW r²SCAN, at a cutoff of 330 eV, with no spin–orbit coupling, zero-point energy or entropy. The periodic cell has 176 sites and one guest for every 1.06 nm² of the boundary, 8.2 Å from its images. Its size is fixed, and its second boundary, whose atoms are held, is 14.6 Å away. The learned potential PET-MAD proposed forms at the boundary from 42 starts. r²SCAN relaxed 6 of those forms, mostly the likeliest to be lowest. The perfect crystal, in a cell of 108 sites, was searched likewise. A guest beside a vacancy wasn't tried, and a large one may lie lower there. Relaxations ran to 0.015 eV/Å, looser than the program's default, on 4 k-points with a Gaussian smearing of 0.25 eV. Each energy is a single point on 19 k-points, at a smearing of 0.15 eV, with a search for lower electronic states, extrapolated to no smearing. In those the program solves a few k-points and interpolates to the rest, which isn't its default, and the search's trials take a coarser mesh. The other cells' meshes are about as dense. The other methods are such single points on r²SCAN's lowest structures, scaled to their own volume of Al3Sc: PBEsol (300 eV, lengths × 0.9961) and RPBE (300 eV, lengths × 1.0128). Neighbours are an element's atoms up to 1.25 times as far as its nearest. A Bader charge is left out where the program warned that the basins are ill-defined. A segregation energy is a form's energy less that of the guest's lowest form in the perfect crystal, so a negative one means that the boundary binds it. Whether the guest would dissolve or precipitate isn't tested.", "known_errors": "In our tests on 6 cases in conducting compounds, twice the area moved the lowest segregation energy by 0.03 eV on average (3% of the mean size, and at most 0.05 eV), and the change in the work of separation by 0.02 eV on average (2% of the mean size, and at most 0.03 eV). Harder searches on other potentials found a form over 0.05 eV lower, in the bulk or at the boundary, in 1 of 20 random cases, and on the faces in 1 of 20. The wider cells were of NiAl, RuAl and TiN, the searches were in those, ZrN and TaN, and neither had a silicide or an antisite.", "lab_check": "Too few measurements could be compared to pass or fail our segregation energies in conducting compounds. Against the only one, a loosely measured free energy in NiAl, r²SCAN bound the guest too strongly, by 438% of the measured size.", "clean_boundary": {"method": "r²SCAN", "crystal": "L12", "sigma": 5, "disorientation_deg": 36.87, "energy_J_m2": 0.948, "excess_volume_A": 0.36, "work_of_separation_J_m2": 2.34, "roomiest_hole_radius_A": 2.33, "roomiest_hole_radius_in_the_bulk_A": 2.04, "repeat_in_coincidence_cells": 1, "found_by": "A search of 14,203 trials on interatomic potentials, ranked by the learned PET-MAD, varied the grains' slide, the boundary's number of atoms and its repeat, at the crystal's composition. r²SCAN relaxed the lowest candidates, and this is the lowest of those that ended soundly, or the simplest that ties with it."}, "in_the_perfect_crystal": [{"form": "in place of Sc", "r²SCAN": {"site_without_the_guest": {"neighbours": "12 Al at a mean 2.89 Å", "Voronoi_volume_A3": 17.1}, "guest_to_neighbours_A": {"Al": [2.84, 2.84, 2.84, 2.84, 2.84, 2.84, 2.84, 2.84, 2.84, 2.84, 2.84, 2.85]}, "guest_Voronoi_volume_A3": 16.2, "largest_move_of_the_host_A": 0.05, "guest_Bader_charge_e": 0.2}}], "at_the_boundary": [{"form": "in place of Sc, 0.4 Å from the plane", "such_places_per_nm2": 1.89, "r²SCAN": {"site_without_the_guest": {"neighbours": "12 Al at a mean 3.08 Å and 4 Sc at a mean 3.75 Å", "Voronoi_volume_A3": 20.9}, "guest_to_neighbours_A": {"Al": [2.85, 2.85, 2.96, 2.96, 3.12, 3.12, 3.14, 3.14, 3.15, 3.31, 3.32, 3.38], "Sc": [3.16, 3.17]}, "guest_Voronoi_volume_A3": 20.5, "largest_move_of_the_host_A": 0.09, "guest_Bader_charge_e": 0.17, "segregation_energy_eV": -0.94}}, {"form": "in place of Sc, 1.9 Å from the plane", "such_places_per_nm2": 1.89, "r²SCAN": {"site_without_the_guest": {"neighbours": "10 Al at a mean 2.88 Å and 6 Sc at a mean 3.87 Å", "Voronoi_volume_A3": 18.3}, "guest_to_neighbours_A": {"Al": [2.74, 2.76, 2.82, 2.83, 2.83, 2.84, 2.92, 2.95, 2.96, 2.97], "Sc": [3.22, 3.22]}, "guest_Voronoi_volume_A3": 17.5, "largest_move_of_the_host_A": 0.11, "guest_Bader_charge_e": 0.12, "segregation_energy_eV": -0.62}}, {"form": "in place of Sc, 2.2 Å from the plane", "such_places_per_nm2": 1.89, "r²SCAN": {"site_without_the_guest": {"neighbours": "11 Al at a mean 2.95 Å and 6 Sc at a mean 4.00 Å", "Voronoi_volume_A3": 19.0}, "guest_off_that_site_A": 0.33, "guest_to_neighbours_A": {"Al": [2.75, 2.75, 2.75, 2.77, 2.77, 2.87, 2.87, 2.95, 2.96, 3.06], "Sc": [3.1]}, "guest_Voronoi_volume_A3": 17.6, "largest_move_of_the_host_A": 0.16, "segregation_energy_eV": -0.56}}, {"form": "in place of Sc, 0.2 Å from the plane (the roomiest site)", "such_places_per_nm2": 1.89, "r²SCAN": {"site_without_the_guest": {"neighbours": "12 Al at a mean 3.08 Å and 5 Sc at a mean 3.83 Å", "Voronoi_volume_A3": 20.9}, "guest_off_that_site_A": 0.67, "guest_to_neighbours_A": {"Al": [2.91, 2.93, 2.93, 2.93, 2.94, 2.94, 2.94, 3.16, 3.51, 3.63], "Sc": [3.03, 3.03]}, "guest_Voronoi_volume_A3": 20.3, "largest_move_of_the_host_A": 0.21, "segregation_energy_eV": -0.43}}, {"form": "in place of Sc, 3.7 Å from the plane", "such_places_per_nm2": 1.89, "r²SCAN": {"site_without_the_guest": {"neighbours": "11 Al at a mean 2.87 Å and 6 Sc at a mean 3.97 Å", "Voronoi_volume_A3": 17.4}, "guest_to_neighbours_A": {"Al": [2.73, 2.73, 2.8, 2.8, 2.84, 2.85, 2.9, 2.9, 2.93, 2.94, 2.98], "Sc": [3.11]}, "guest_Voronoi_volume_A3": 16.8, "largest_move_of_the_host_A": 0.1, "guest_Bader_charge_e": 0.09, "segregation_energy_eV": -0.32}}, {"form": "in place of Sc, 3.2 Å from the plane (the tightest site)", "such_places_per_nm2": 1.89, "r²SCAN": {"site_without_the_guest": {"neighbours": "12 Al at a mean 2.91 Å", "Voronoi_volume_A3": 17.4}, "guest_to_neighbours_A": {"Al": [2.82, 2.84, 2.84, 2.84, 2.85, 2.86, 2.88, 2.88, 2.88, 2.89, 2.89, 2.9]}, "guest_Voronoi_volume_A3": 16.6, "largest_move_of_the_host_A": 0.07, "guest_Bader_charge_e": 0.16, "segregation_energy_eV": -0.12}}], "lowest_form": {"segregation_energy_eV": {"r²SCAN": -0.94, "PBEsol": -0.95, "RPBE": -0.78}, "agreement": "The methods agree on the sign. In r²SCAN, PBEsol and RPBE the boundary binds the guest. They span 0.17 eV, or 18% of the largest."}, "cohesion": {"method": "The cell is parted at the weakest cut that was found for the clean boundary (others may be as weak) by 13 Å of vacuum, with a dipole correction, and relaxed. The change in the work of separation is the guest's energy on the faces less that in its lowest form at the boundary (Rice and Wang's measure), so a positive one strengthens it and a negative one embrittles it. This is ideal brittle parting, with no plasticity, and it matters only as far as the guest gathers there. r²SCAN relaxed 3 of the potential's forms on the faces.", "lab_check": "Too few measurements could be compared to pass or fail our changes to cohesion in conducting compounds. r²SCAN had the right sign for 0 of 2 guests that mechanical tests find to strengthen NiAl's boundaries, or for 2 of 2 with the guest left where the cut finds it. No other compound was checked.", "with_the_guest_in_its_lowest_form_on_or_just_under_either_face": {"form": "in place of Sc, 0.3 Å beneath the outermost plane of a face that ends in Al and Sc", "r²SCAN": {"site_without_the_guest": {"neighbours": "8 Al at a mean 2.99 Å"}, "guest_to_neighbours_A": {"Al": [2.85, 2.85, 2.86, 2.86, 2.87, 2.93, 2.95, 2.97]}, "largest_move_of_the_host_A": 0.14, "guest_Bader_charge_e": 0.08, "change_in_work_function_eV": 0.2, "segregation_energy_eV": -1.47}, "change_in_work_of_separation_eV_per_guest": {"r²SCAN": -0.54, "PBEsol": -0.53, "RPBE": -0.52}, "at_this_coverage": {"r²SCAN": {"J_m2": -0.08, "percent_of_the_clean_work": -3.5}}, "agreement": "The methods agree on the sign. In r²SCAN, PBEsol and RPBE it lowers the work of separation of the boundary. They span 0.02 eV, or 4% of the largest."}, "with_the_guest_left_where_that_cut_finds_it": "the same form"}, "structure": {"about": "The lowest form at the boundary, relaxed in r²SCAN, in Å, from the guest outwards. The boundary is normal to z.", "cell": [[8.173, 0.0, 0.0], [4.087, 12.923, 0.0], [0.0, 0.0, 29.149]], "atoms": "Al 0.00 0.00 0.00; Al -2.05 -1.96 0.26; Al 2.05 -1.96 0.25; Al 2.03 1.84 -1.12; Al -2.03 1.84 -1.13; Al -1.98 1.90 1.48; Al 1.98 1.91 1.48; Al 2.08 -0.78 -2.22; Al -2.09 -0.78 -2.21; Al 0.00 -2.59 1.80; Sc 0.00 -2.75 -1.54; Sc 0.00 1.10 -2.97; Al -2.11 -0.58 2.49; Al 2.11 -0.58 2.49; Al 0.00 1.26 3.14; Al 0.00 3.69 -1.64; Sc 4.09 0.18 0.22; Al 0.00 3.87 1.91; Al 0.00 -1.46 -4.19; Al 0.00 -1.27 4.44; Al -2.02 4.28 0.11; Al 2.02 4.29 0.11; Al -2.05 -4.53 1.26; Al 2.06 -4.53 1.26; Al -4.09 -2.56 1.82; Al 2.03 3.08 -3.63; Al -2.04 3.08 -3.63; Sc -4.09 -2.80 -1.55; Sc 4.08 1.15 -3.01; Al 4.09 1.28 3.10; Al 2.04 -3.35 -3.58; Al -2.05 -3.35 -3.58; Al 2.04 0.48 -4.89; Al -2.04 0.48 -4.89; Al 2.04 -4.79 -1.27; Al -2.04 -4.79 -1.27; Sc -2.03 -3.20 3.82; Sc 2.03 -3.20 3.82; Al -2.05 3.25 3.86; Al 2.05 3.25 3.87; Sc 2.04 0.65 5.13; Sc -2.03 0.65 5.13; Al 4.08 3.66 -1.61; Al 4.09 3.86 1.89; Al 0.00 -5.16 3.05; Al -4.09 -1.46 -4.20; Al 0.00 2.43 -5.56; Al 0.00 -5.37 -2.93; Al -4.09 -1.27 4.46; Al 0.00 2.60 5.76; Sc 0.00 6.36 -0.15; Al -2.04 5.62 -2.29; Al 2.04 5.62 -2.29; Sc 0.00 5.01 -4.27; Sc -2.05 5.82 2.57; Sc 2.05 5.82 2.57; Sc 0.00 -0.15 -6.83; Sc 0.00 -4.02 -5.52; Al 0.00 5.18 4.47; Al 2.05 -2.09 -6.19; Al -2.05 -2.09 -6.19; Al 0.00 -3.86 5.76; Al -2.04 -1.92 6.42; Al 2.05 -1.92 6.42; Al 0.00 0.01 7.08; Al -4.09 -5.17 3.07; Al 4.09 2.43 -5.57; Al -4.09 -5.37 -2.93; Sc 4.09 6.31 -0.14; Al 4.09 2.59 5.77; Sc 4.09 5.00 -4.27; Al 2.04 4.38 -6.21; Al -2.04 4.38 -6.21; Sc -4.09 -0.15 -6.84; Sc -4.09 -4.03 -5.53; Al 2.04 -5.96 -4.88; Al -2.04 -5.97 -4.88; Al 4.09 5.18 4.48; Al -2.04 1.79 -7.50; Al 2.04 1.79 -7.50; Al -2.04 -5.79 5.11; Al 2.05 -5.79 5.11; Al -4.09 -3.85 5.76; Sc -2.04 4.54 6.41; Sc 2.05 4.54 6.41; Al 4.09 0.00 7.07; Al -2.04 1.95 7.72; Al 2.04 1.95 7.72; Al 0.00 -2.72 -8.13; Al 0.00 -2.57 8.36; Sc 0.00 3.74 -8.15; Al -2.04 -4.65 -7.48; Al 2.04 -4.65 -7.48; Al -2.04 -0.79 -8.80; Al 2.04 -0.79 -8.80; Sc -2.04 -4.50 7.72; Sc 2.04 -4.50 7.72; Al 0.00 3.88 8.35; Sc -2.04 -0.63 9.03; Sc 2.05 -0.63 9.03; Al 0.00 6.32 -6.83; Al -4.09 -2.72 -8.13; Al 0.00 1.15 -9.45; Al 0.00 -6.44 7.06; Al -4.09 -2.57 8.36; Al 0.00 1.30 9.68; Sc 4.09 3.74 -8.15; Al 4.09 3.88 8.35; Al 4.09 6.32 -6.83; Al 4.09 1.15 -9.46; Al -4.09 -6.44 7.06; Al 4.09 1.30 9.68; Al -2.04 5.69 -8.79; Al 2.04 5.69 -8.79; Al -2.04 3.11 -10.10; Al 2.04 3.11 -10.10; Sc 0.00 -5.28 -9.41; Sc 0.00 -1.44 -10.73; Al -2.04 -3.37 -10.09; Al 2.04 -3.37 -10.09; Al -2.04 5.83 8.99; Al 2.05 5.83 8.99; Al 0.00 -5.14 9.66; Sc -2.04 3.25 10.29; Sc 2.05 3.25 10.29; Al -2.04 -3.21 10.36; Al 2.04 -3.21 10.36; Al 0.00 -1.32 10.98; Sc -4.09 -5.28 -9.41; Sc -4.09 -1.44 -10.73; Al -4.09 -5.14 9.66; Al 2.04 0.52 -11.52; Al -2.04 0.52 -11.52; Al -4.08 -1.32 10.98; Al 0.00 5.05 -10.69; Al -2.04 0.70 11.63; Al 2.04 0.70 11.63; Al 0.00 5.17 10.92; Sc 0.00 2.48 -12.00; Al 4.09 5.05 -10.69; Al 0.00 2.62 12.27; Al 0.00 -4.08 -12.09; Al 4.09 5.17 10.92; Sc 4.09 2.48 -12.00; Al 0.00 -3.92 12.39; Al -2.04 -5.87 -11.44; Al 2.05 -5.87 -11.44; Sc -2.04 -5.81 11.53; Sc 2.04 -5.81 11.53; Al -2.04 -2.12 -12.74; Al 2.04 -2.12 -12.74; Al 4.09 2.62 12.27; Sc -2.04 -1.89 12.99; Sc 2.04 -1.89 12.99; Al 0.00 -0.11 -13.30; Al 0.00 0.10 13.32; Al -4.09 -4.08 -12.09; Al -2.04 4.41 -12.71; Al 2.04 4.41 -12.71; Al -4.09 -3.92 12.39; Al -2.04 4.58 12.94; Al 2.04 4.58 12.94; Al -4.09 -0.11 -13.30; Al 4.09 0.10 13.32; Al 0.00 6.31 -13.09; Al 0.00 -2.67 -14.33; Sc -2.04 1.90 14.42; Sc 2.04 1.90 14.42; Al 0.00 6.39 13.42; Al 0.00 3.94 -14.50; Al 4.09 6.31 -13.09; Al -4.09 -2.67 -14.33; Sc -2.04 -4.81 -14.37; Sc 2.04 -4.81 -14.37; Al 4.09 6.39 13.42; Al 4.09 3.94 -14.50"}, "run_times": ["relaxations with the learned potential PET-MAD, which propose the guest's sites, 3 runs (108 to 176 atoms): 78 to 174 s each on 16 vCPUs (AMD EPYC, Intel Xeon).", "r²SCAN relaxation, 15 runs (108 to 176 atoms): 29 to 332 s each on 8 vCPUs (AMD EPYC, Intel Xeon).", "r²SCAN single point, with a search for lower electronic states, in the DFT code, 2 runs (108 atoms): 187 to 216 s each on 8 vCPUs (AMD EPYC).", "PBEsol stresses of the perfect crystal, for its lattice, in the DFT code (4 atoms): 5 s on 16 vCPUs (AMD EPYC).", "PBEsol single point, with a search for lower electronic states, in the DFT code, 2 runs (108 atoms): 84 to 87 s each on 8 vCPUs (AMD EPYC).", "RPBE stresses of the perfect crystal, for its lattice, in the DFT code (4 atoms): 5 s on 16 vCPUs (AMD EPYC).", "RPBE single point, with a search for lower electronic states, in the DFT code, 2 runs (108 atoms): 90 to 97 s each on 8 vCPUs (AMD EPYC).", "r²SCAN single point, with a search for lower electronic states, in the DFT code, 10 runs (176 atoms): 31 to 44 s each on one H200.", "PBEsol single point, with a search for lower electronic states, in the DFT code, 3 runs (176 atoms): 20 to 36 s each on one H200.", "PBEsol single point, with a search for lower electronic states, in the DFT code (176 atoms): 21 s on one H100.", "RPBE single point, with a search for lower electronic states, in the DFT code, 3 runs (176 atoms): 21 to 34 s each on one H200.", "RPBE single point, with a search for lower electronic states, in the DFT code (176 atoms): 24 s on one H100."]}